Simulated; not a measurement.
{"formula": "Ag6MnF12", "space_group": "R-3", "property": "magnetocrystalline anisotropy and orbital moments", "method": {"name": "r²SCAN with spin–orbit coupling, by second variation with a local stand-in for r²SCAN's exchange–correlation kernel in the spins' response", "program": "dft", "known_error": "On 20 ferromagnetic metals in our tests, given their measured structures and orders, it had the measured easy direction for 15 and the anisotropy constant within a factor of two for 10, but another order can reverse its sign."}, "notes": ["The finest k-mesh has 1,280 points, with 154 empty bands and a smearing of 0.1 eV.", "An element's sites are numbered as they come in the structure.", "The remaining notes are on the crystal's structure and ground state.", "r²SCAN+U can choose the wrong magnetic order, or give one to a crystal that really has none."], "caution": "The crystal's structure or ground state is in some doubt; see the notes after the results.", "structure": {"cell": {"a": 10.016, "c": 9.534}, "sites": [["Ag", "18f", 0.0436, 0.2476, 0.6531], ["Mn", "3a", 0, 0, 0], ["F", "18f", 0.0224, 0.2342, 0.4001], ["F", "18f", 0.0562, 0.1707, 0.8917]], "relaxed_in": "r²SCAN+U (U = 1.7 eV on Mn)", "starting_structure": "a calculated one from the Alexandria database"}, "values": {"anisotropy_constant_MJ_per_m3": null}, "ground_state": {"method": "r²SCAN+U", "program": "dft", "energy_above_hull_meV_per_atom": 7, "magnetic_order": "ferromagnetic"}, "notes_on_the_results": {"notes": ["None of the figures below is given as a value, since it is an oxide or a halide that comes out as a metal, which is often false and then spoils the anisotropy.", "Spin–orbit coupling is added to the collinear state by second variation. In r²SCAN the spin moments within atomic spheres are Ag −0.22, Mn 2.52, F1 −0.09 μB. This calculation leaves out the U, so its moments and gap differ from the ground state's.", "The easy axis comes out as c. Spins at right angles to it, along a, cost 0.49 meV per magnetic atom more, so K = 0.28 MJ/m³, to within about 0.43 from the k-points and their smearing.", "Orbital moments within atomic spheres, in second variation, with the spins along c and then along a, and positive where parallel to the atom's spin: Ag 0.080 and 0.062; Mn −0.021 and −0.020; F1 −0.011 and −0.007 μB.", "The remaining notes are on the crystal's structure and ground state.", "The ground state's Fermi level lies about 0.3 eV below a gap of about 0.9 eV, with 2 holes between them for every 19 atoms.", "The crystal comes out as a metal with its U, which suits insulators: a U favours moments, and an order of charges or orbitals that would open a gap can be missed."]}, "run_times": {"this_property": ["r²SCAN single point with force-theorem magnetic anisotropy, 2 runs (19 atoms, 160 k-points, spin-polarised): 72 s and 3.2 min (1,280-point k-mesh for the non-self-consistent bands) on 16 vCPUs (AMD EPYC).", "pymatgen, Ewald sums of magnetic dipoles: 1 s on 4 vCPUs (AMD EPYC).", "Together these used 71 vCPU-minutes."]}}